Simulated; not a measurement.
{"formula": "Sr2YAlS5", "space_group": "Cmc2_1", "property": "surface energy and band edges", "of": {"face": "(0 0 1)", "terminations": ["half a plane of SrS, with YS at 1.87 Å beneath it as cut", "half a plane of SrS, with S at 1.17 Å beneath it as cut"]}, "method": {"name": "r²SCAN on a slab", "program": "dft"}, "notes": ["The cut leaves half of one plane on each side, and a face that ends in a whole plane can have very different values.", "The cut breaks 12.9 Sr–S (2.98 to 3.38 Å) and 2.9 Y–S (2.68 Å) bonds per nm², for the two new faces together.", "The slab's two sides differ, so its energy and stress are their means, and any pair of numbers is in the order of the terminations.", "The slab is bare and stoichiometric. A learned potential (PET-OMat) chose its cut.", "The remaining notes are on the crystal's structure and ground state.", "The gap in r²SCAN is typically 20 to 30% too narrow, by our tests."], "caution": "Some of these results are doubtful; see the notes after them.", "values": {"mean_surface_energy_J_per_m2": null, "ionisation_energy_eV": null, "electron_affinity_eV": null}, "structure": {"cell": {"a": 3.943, "b": 17.657, "c": 12.423}, "sites": [["Sr", "4a", 0, 0.1146, 0], ["Sr", "4a", 0, 0.1262, 0.3548], ["Y", "4a", 0, 0.2066, 0.6523], ["Al", "4a", 0, 0.4437, 0.253], ["S", "4a", 0, 0.0427, 0.6549], ["S", "4a", 0, 0.2935, 0.0056], ["S", "4a", 0, 0.3196, 0.3066], ["S", "4a", 0, 0.3547, 0.6745], ["S", "4a", 0, 0.4975, 0.9086]], "relaxed_in": "r²SCAN", "starting_structure": "a calculated one from the Alexandria database", "slab": {"atoms": 72, "thickness_A": 24.8, "surface_cell": {"a": 7.89, "b": 9.05, "gamma": 77.4}}}, "ground_state": {"method": "r²SCAN", "program": "dft", "energy_above_hull_meV_per_atom": 20, "magnetic_order": "none"}, "notes_on_the_results": {"notes": ["As cut, the slab has an electric field inside, from a polar cut or from charge that passes between its sides, and it wasn't relaxed. Another termination of this face needn't have one. Such a field tilts a slab's levels, and makes its energy depend on its thickness. So its figures are unreliable, and none is given as a value."], "on_the_method": {"known_error": "None applies, since it gives no value."}}, "run_times": {"this_property": ["The learned potential PET-OMat, first guess at the structure, which DFT may not use (18 atoms): 8 s on 4 vCPUs (AMD EPYC).", "The learned potential PET-OMat, screening and relaxations of candidate slabs, 4 runs (at most 128 atoms): from 49 s (1 face) to 8.7 min (14 faces) on 16 vCPUs (AMD EPYC), summing to 13 min.", "r²SCAN relaxation in a fixed cell, 4 runs (cell with vacuum): from 26 s (54 atoms, 10 k-points, 6 steps) to 3.3 min (162 atoms, 2 k-points, 7 steps) on 16 vCPUs, summing to 5.2 min.", "r²SCAN single point, 16 runs: from 7 s (18 atoms, 52 k-points) to 2.6 min (162 atoms, 4 k-points, cell with vacuum) on 16 vCPUs, summing to 19 min.", "r²SCAN single point, 4 runs: from 27 s (18 atoms, 48 k-points) to 47 s (18 atoms, 36 k-points) on 4 vCPUs (Intel Xeon), summing to 2.5 min.", "r²SCAN single point with band energies, 2 runs (cell with vacuum): 2.1 min (54 atoms, 12 k-points, bands at 21 k-points) and 8.4 min (162 atoms, 4 k-points, bands at 12 k-points) on 16 vCPUs (Intel Xeon).", "r²SCAN single point with band energies, 2 runs (18 atoms, bands at 1 k-point): 26 s (20 k-points) and 30 s (24 k-points) on 4 vCPUs (Intel Xeon).", "HSE06 single point, 3 runs: from 21 s (18 atoms, 24 k-points) to 79 s (108 atoms, 1 k-point, cell with vacuum) on 16 vCPUs, summing to 2.3 min.", "Together these used 14 vCPU-hours.", "These runs were for 5 cuts of its faces together."]}}